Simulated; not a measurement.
{"formula": "KAg3S2", "space_group": "Fd-3m", "property": "elastic stiffness", "method": {"name": "r²SCAN, from the stresses under strains of about 1% with the atoms relaxed, at 0 K", "program": "dft", "known_error": "In our tests of r²SCAN on semiconductors and insulators without moments, the bulk modulus was typically 6% from the measured one (167 crystals), and the shear modulus 4%, mostly too high (57)."}, "notes": ["The constants are the independent ones, in Voigt's notation.", "The remaining notes are on the crystal's structure and ground state.", "r²SCAN puts Cu's and Ag's filled d levels too high, so such a compound's gap is typically 0.6 to 1.1 eV too narrow, and can close."], "structure": {"origin_choice": 2, "cell": {"a": 13.109}, "sites": [["K", "16c", 0, 0, 0], ["Ag", "48f", 0.4634, 0.125, 0.125], ["S", "32e", 0.2448, 0.2448, 0.2448]], "relaxed_in": "r²SCAN", "starting_structure": "a calculated one from the Materials Project"}, "values": {"bulk_modulus_GPa": null, "shear_modulus_GPa": null, "young_modulus_GPa": null, "poisson_ratio": null, "elastically_stable": false, "elastic_constants_GPa": {"C11": 45.6, "C12": 13.2, "C44": -2.4}, "density_g_per_cm3": 5.03}, "ground_state": {"method": "r²SCAN", "program": "dft", "energy_above_hull_meV_per_atom": 17, "magnetic_order": "none"}, "notes_on_the_results": {"notes": ["The crystal is mechanically unstable, and has no moduli: the strain ε₆ lowers its energy."]}, "run_times": {"this_property": ["r²SCAN relaxation in a fixed cell for the elastic constants, 3 runs (24 atoms, 4×4×4 k-mesh): from 11 s (2 steps) to 36 s (5 steps) on 16 vCPUs (AMD EPYC), summing to 79 s."]}}